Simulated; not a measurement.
{"formula": "Tl2TiCl2F4", "space_group": "C2/m", "property": "relaxed structure and formation energy", "method": {"name": "r²SCAN", "program": "our DFT code", "known_error": "On oxides and halides in our tests, it missed measured formation enthalpies by 0.07 eV per atom and volumes by 1% on average. Its competing phases and elements may have used any of our builds. Put on one zero, their energies agreed within 0.13 meV per atom in nine of ten, but about one magnetic run in fifty ended in another state."}, "notes": ["A learned potential took the relaxation's first steps, and DFT finished it. No distortion of lower symmetry was looked for, except any that an order of spins or orbitals brings, so the crystal may be unstable against one.", "The values with spin–orbit coupling rest on a further run, with no atom moved. All the others leave it out. In our tests on six compounds, our DFT code and VASP differed by 0.01 eV per atom on average in the coupling's effect on the formation energy.", "The hull is built from a list of measured and predicted phases of these elements, in the same method. Most of those were relaxed by a learned potential and then loosely by DFT, which in a few left the potential's cell as it was.", "In our tests the cohesive energies of 22 transition metals missed by 0.4 eV per atom on average, and a compound carries its elements' errors in proportion.", "Without spin–orbit coupling, which lowers free atoms of Tl, Pb, Bi and Po, the cohesive energy is too high.", "Our list of phases has no other structure of this formula, so none was compared.", "The gap of a halide in r²SCAN is typically 25 to 35% too narrow, by our tests."], "values": {"formation_energy_eV_per_atom": -2.527, "energy_above_hull_meV_per_atom": 29, "cohesive_energy_eV_per_atom": 4.19, "band_gap_eV": 2.89, "gap_is_direct": false, "least_direct_gap_eV": 2.95, "density_g_per_cm3": 5.45, "volume_Å3_per_atom": 20.43, "magnetic_order": "none", "formation_energy_with_spin_orbit_eV_per_atom": -2.484, "band_gap_with_spin_orbit_eV": 2.87, "least_direct_gap_with_spin_orbit_eV": 2.93, "dimensions_of_bonding": 3, "is_polar": false, "nearest_neighbours_Å": {"Ti–F": 1.85, "Ti–Cl": 2.42, "Tl–F": 2.94}, "neighbours": {"Tl": "4 F (2 at 2.94 and 2 at 2.98 Å) and 4 Cl (3 at 3.21 and 1 at 3.28 Å)", "Ti": "4 F at 1.85 Å and 2 Cl at 2.42 Å [TiF₄Cl₂ octahedron]", "Cl": "1 Ti at 2.42 Å and 4 Tl (3 at 3.21 and 1 at 3.28 Å)", "F": "1 Ti at 1.85 Å and 2 Tl at 2.94 and 2.98 Å"}, "shortest_distances_of_other_pairs_Å": {"Tl–Tl": 3.61, "Tl–Ti": 3.96}, "lowest_mixture_of_other_formulas": [{"formula": "TlTi2F9", "space_group": "C2/c", "share_of_atoms": 0.593, "formation_energy_eV_per_atom": -3.422, "structure_is_from": "our own calculations"}, {"formula": "TlCl", "space_group": "Cmcm", "share_of_atoms": 0.296, "formation_energy_eV_per_atom": -1.178, "structure_is_from": "the Materials Project"}, {"formula": "Tl2TiCl6", "space_group": "Fm-3m", "share_of_atoms": 0.111, "formation_energy_eV_per_atom": -1.618, "structure_is_from": "our own calculations"}], "energy_above_that_mixture_meV_per_atom": 29}, "structure": {"cell": {"a": 11.573, "b": 6.155, "c": 5.175, "beta": 94.12}, "sites": [["Tl", "4i", 0.3567, 0, 0.3372], ["Ti", "2a", 0, 0, 0], ["Cl", "4i", 0.1865, 0, 0.8182], ["F", "8j", 0.0519, 0.2158, 0.2291]], "relaxed_in": "r²SCAN", "before_relaxation": {"source": "a calculated one from the Alexandria database", "space_group": "C2/m", "cell": {"a": 11.931, "b": 6.198, "c": 5.314, "beta": 93.5}, "sites": [["Tl", "4i", 0.3554, 0, 0.3357], ["Ti", "2a", 0, 0, 0], ["Cl", "4i", 0.1848, 0, 0.8291], ["F", "8j", 0.0478, 0.2166, 0.2275]]}}, "notes_on_the_results": {"notes": ["Through its 4 Cl and 4 F, Tl shares a face with 1 Tl, edges with 4 Tl and 2 Ti, and corners with 4 Tl and 4 Ti. Through its 2 Cl and 4 F, Ti shares edges with 4 Tl, and corners with 8 Tl.", "The formation energy is relative to hcp Tl, ω-Ti (lower in r²SCAN than its usual form), Cl₂ molecules and F₂ molecules.", "No moments survive from a start with parallel spins.", "The band gap is indirect, from the zone-boundary point k = (0.5, 0.5, −0.5) to Γ. The least direct gap lies at the zone-boundary point k = (0.5, 0.5, −0.5). Here k is in the reciprocal axes of the conventional cell."]}, "run_times": {"relaxation_and_ground_state": ["The learned potential PET-MAD, first guess at the structure, which DFT may not use (9 atoms): 14 s on 4 vCPUs (AMD EPYC).", "Our DFT code, r²SCAN single point, 2 runs (9 atoms): 7 s (32 k-points) and 13 s (48 k-points, spin-polarised) on 4 vCPUs (Intel Xeon).", "Our DFT code, r²SCAN relaxation (9 atoms, 48 k-points, 7 steps): 16 s on 4 vCPUs (Intel Xeon).", "Our DFT code, r²SCAN relaxation (9 atoms, 216 k-points, 2 steps): 6 s on 16 vCPUs (Intel Xeon).", "Our DFT code, r²SCAN single point with band energies, 2 runs (9 atoms, 48 k-points): 8 s (bands at 12 k-points) and 36 s (bands at 107 k-points) on 4 vCPUs (Intel Xeon).", "Our DFT code, r²SCAN+SOC single point with band energies (9 atoms, 32 k-points, bands at 12 k-points): 9 s on 16 vCPUs (AMD EPYC).", "Together these used 10 vCPU-minutes."]}}